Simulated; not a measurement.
{"formula": "MgThUO6", "space_group": "P-31c", "property": "orbital make-up of the electronic states", "method": {"name": "r²SCAN, with Löwdin's projections of the states", "program": "our DFT code", "known_error": "In our tests on 61 crystals, our DFT code and VASP agreed within 0.05 eV on a centre and 1 point on a share nine times in ten, but another choice of orbitals often changes a share by 10 to 60% of itself, and typically moves a centre by 0.1 eV, or by 0.3 for an early metal's d and 0.7 for a metal's p."}, "notes": ["Our DFT code projects the states on free atoms' orbitals, made orthogonal by Löwdin's method, and our own script averages over energy, so counts and shares are approximate.", "A shell's centre is the mean energy of the middle 80% of its filled states, over all its element's atoms, and its marks are the means around their 10% and 90% points. Its count includes its share of the bonds, so a formally empty shell has one too.", "What a shell has below the lowest energy that is counted, as in the 2s bands of N, O and F, is left out, so its count can be short.", "Energies are from the valence-band top, and states are counted down to −12 eV. A shell may have gaps between its marks, so its centre is a mean and needn't be a level. Weight in a distant band can pull a mark far out, and the centre too.", "In reality the 5f states of U are much changed by spin–orbit coupling and by correlation, which are left out, so their figures are only a rough guide.", "The shares of the highest filled and the lowest empty state are means over any states that are degenerate with them. Those within 0.3 eV can differ, since a flatter band nearby can outweigh that state.", "In reality the 5f states of Th and U are much changed by spin–orbit coupling and by correlation, which are left out, so their figures are only a rough guide.", "The rest of the states lies in shells that aren't named, such as most elements' outer s, or in no orbital, as between the atoms. Most metals' empty p shells aren't projected on, so their neighbours' counts and shares take in part of that weight.", "The d shells of Th and U are wide enough to take in part of the neighbours' states, so their weight in the filled states can be too high.", "The f shell of Th is empty in the free atom, so its count is mixed in from other states, and its weight in the filled states depends much on the projection.", "These states are calculated without spin–orbit coupling, which would split Th 5f and Th 6d.", "The remaining notes are on the crystal's structure and ground state.", "Where empty 5f levels set the gap, that in r²SCAN can be far narrower than a hybrid functional's, and we haven't tested it against measurement.", "With spin–orbit coupling a gap in r²SCAN is usually too narrow, so it needn't be nearer the real one than the gap without."], "structure": {"cell": {"a": 5.415, "c": 10.052}, "sites": [["Mg", "2c", "1/3", "2/3", 0.25], ["Th", "2b", 0, 0, 0], ["U", "2d", "2/3", "1/3", 0.25], ["O", "12i", 0.0029, 0.351, 0.6379]], "relaxed_in": "r²SCAN", "starting_structure": "a calculated one from the Alexandria database"}, "values": {"filled_shells": {"Th 6d": {"electrons_per_atom": 1.3, "centre_eV": -2.88, "lower_mark_eV": -4.1, "upper_mark_eV": -1.1}, "Th 5f": {"electrons_per_atom": 0.6, "centre_eV": -1.78, "lower_mark_eV": -3.2, "upper_mark_eV": -0.6}, "U 6d": {"electrons_per_atom": 1.7, "centre_eV": -3.4, "lower_mark_eV": -4.2, "upper_mark_eV": -2.1}, "U 5f": {"electrons_per_atom": 2.4, "centre_eV": -1.94, "lower_mark_eV": -3.1, "upper_mark_eV": -0.7}, "O 2p": {"electrons_per_atom": 4.7, "centre_eV": -2.13, "lower_mark_eV": -3.8, "upper_mark_eV": -0.6}}, "shares_within_0.3_eV_of_the_valence_band_top_percent": {"O 2p": 86, "U 5f": 5, "Th 5f": 1, "Th 6d": 1, "the rest": 8}, "shares_within_0.3_eV_of_the_conduction_band_bottom_percent": {"U 5f": 99, "O 2p": 1}, "shares_of_the_highest_filled_state_percent": {"O 2p": 90, "U 5f": 2, "Th 5f": 1, "the rest": 6}, "shares_of_the_lowest_empty_state_percent": {"U 5f": 99}}, "ground_state": {"method": "r²SCAN", "program": "our DFT code", "energy_above_hull_meV_per_atom": 77, "magnetic_order": "none"}, "run_times": {"this_property": ["Our DFT code, r²SCAN single point with density of states (18 atoms, 108 k-points, 864-point k-mesh for the density of states): 25 s on 16 vCPUs (Intel Xeon)."]}}